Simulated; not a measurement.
{"material": "amorphous Pr₀.₆Zr₀.₄O₁.₀₃N₀.₄₄ on 4H-SiC", "family": "amorphous insulators on GaN and silicon carbide", "design": {"channel": "4H-SiC", "host": "Pr", "guest": "Zr", "share": 0.4, "nitrogen": 0.3}, "what": "one periodic stack of amorphous Pr₀.₆Zr₀.₄O₁.₀₃N₀.₄₄ and 4H-SiC(0001), with two interfaces", "formula": "Pr22Zr15C120H24N20O45Si120", "method": "Quenched from the melt with the learned potential PET-MAD, and partly relaxed in r²SCAN (our DFT code) with the channel's inner planes held. The barriers use this stack's line-up, HSE06 edges for the channel, and dielectric-dependent PBE0 edges for the vibrating glass. The channel is two mirrored halves, whose backs are capped with hydrogen and face each other across a gap.", "check_against_measurements": {"summary": "Barriers for holes were compared with 18 photoemission values from three groups, mostly of simple oxides on GaN. A change of insulator within one group's values was 0.63 eV off, against 1.03 eV for predicting no change, but among the metal oxides alone it was hardly better than predicting no change. Barriers for electrons failed the same check (1.6 eV off, no better than no change), and oxynitrides, the interface's own dipole and the other properties are unchecked.", "properties": {"barrier for holes": {"bar": "missed, with an error in a change of 0.63 eV, where 0.5 was allowed and predicting no change gives 1.03", "least_change_taken_as_resolved": "0.65 eV"}}, "failed": {"barrier for electrons": "an error in a change of 1.63 eV, against a bar of 0.50 and 1.60 for predicting no change"}}, "known_limit": "Against 12 measured cases on GaN and SiC, ten of this method's conduction edges were within about 0.8 eV, as often high as low. MgO's was about 3 eV too low, and that of an oxide of Al and Ti 1.5 eV too high. So a change in the barrier for electrons between insulators was no better than predicting none. Where our DFT code holds a lanthanide's 4f shell in the core, it uses pslibrary's PAW files with an added f projector. That projector was set by agreement with VASP, so a repeat in VASP isn't wholly independent.", "caveats": ["The learned potential treated Pr as La. DFT has Pr with its 4f shell in the core, so the edges leave out any 4f levels.", "By our own rule, a cell is partly crystallised if its cations' strongest Bragg peak is over half a perfect crystal's. Glassy ones have 0.15 to 0.4 of it, and some lie between.", "The hybrid's gaps of these glasses can miss those of real films by about 2 eV either way. Silica's is 9.9 eV against a measured 8.9 (Afanas'ev and Stesmans, 2000), and MgO's barriers on GaN are 2.3 eV for holes and 0.1 for electrons, against a measured 1.2 and 2.8 (Supardan and colleagues, 2019)."], "quench_ps": 13.8, "partly_crystallised": false, "strongest_bragg_peak_of_the_cations": 0.278, "barriers_ev": {"electrons": 0.181, "holes": 0.4}, "r2scan_gap_at_one_k_point_ev": 0.644, "largest_force_left_ev_angstrom": 0.367, "structure_from_learned_potential": {"lattice_angstrom": [[9.228, 5.328, 0.0], [-9.228, 5.328, 0.0], [0.0, 0.0, 45.886]], "sites_fractional": [["Si", 0.0123, 0.5091, 0.5987], ["Si", 0.1747, 0.8392, 0.597], ["Si", 0.006, 0.0021, 0.5969], ["Si", 0.1553, 0.3278, 0.5961], ["Si", 0.3516, 0.658, 0.5997], ["Si", 0.3377, 0.1875, 0.5987], ["Si", 0.4989, 0.5005, 0.5928], ["Si", 0.6775, 0.8496, 0.5987], ["Si", 0.4977, 0.9958, 0.5982], ["Si", 0.6714, 0.3398, 0.5977], ["Si", 0.8413, 0.6715, 0.6001], ["Si", 0.8309, 0.1777, 0.5971], ["C", 0.1819, 0.6723, 0.5852], ["C", 0.3371, 0.0112, 0.5851], ["C", 0.1671, 0.1688, 0.583], ["C", 0.3295, 0.4915, 0.5822], ["C", 0.5052, 0.833, 0.5843], ["C", 0.5073, 0.3397, 0.5823], ["C", 0.6707, 0.6723, 0.5866], ["C", 0.8412, 0.0104, 0.5839], ["C", 0.6616, 0.1676, 0.5837], ["C", 0.8406, 0.5061, 0.5852], ["C", 0.0029, 0.8335, 0.5838], ["C", 0.9986, 0.3394, 0.5826], ["Si", 0.1701, 0.6676, 0.5433], ["Si", 0.3341, 0.0026, 0.5431], ["Si", 0.1665, 0.1666, 0.5422], ["Si", 0.332, 0.4986, 0.5414], ["Si", 0.5004, 0.8333, 0.5429], ["Si", 0.501, 0.3336, 0.5415], ["Si", 0.6679, 0.6678, 0.5428], ["Si", 0.8345, 0.0022, 0.5427], ["Si", 0.6654, 0.1666, 0.5426], ["Si", 0.8352, 0.5014, 0.5432], ["Si", 0.0002, 0.8327, 0.5426], ["Si", 0.9994, 0.3344, 0.5421], ["C", 0.1667, 0.5, 0.5288], ["C", 0.3333, 0.8333, 0.5288], ["C", 0.1667, 1.0, 0.5288], ["C", 0.3333, 0.3333, 0.5288], ["C", 0.5, 0.6667, 0.5288], ["C", 0.5, 0.1667, 0.5288], ["C", 0.6667, 0.5, 0.5288], ["C", 0.8333, 0.8333, 0.5288], ["C", 0.6667, 1.0, 0.5288], ["C", 0.8333, 0.3333, 0.5288], ["C", 0.0, 0.6667, 0.5288], ["C", 0.0, 0.1667, 0.5288], ["Si", 0.1667, 0.5, 0.4875], ["Si", 0.3333, 0.8333, 0.4875], ["Si", 0.1667, 1.0, 0.4875], ["Si", 0.3333, 0.3333, 0.4875], ["Si", 0.5, 0.6667, 0.4875], ["Si", 0.5, 0.1667, 0.4875], ["Si", 0.6667, 0.5, 0.4875], ["Si", 0.8333, 0.8333, 0.4875], ["Si", 0.6667, 1.0, 0.4875], ["Si", 0.8333, 0.3333, 0.4875], ["Si", 0.0, 0.6667, 0.4875], ["Si", 0.0, 0.1667, 0.4875], ["C", 0.1667, 0.6667, 0.4737], ["C", 0.3333, 0.0, 0.4737], ["C", 0.1667, 0.1667, 0.4737], ["C", 0.3333, 0.5, 0.4737], ["C", 0.5, 0.8333, 0.4737], ["C", 0.5, 0.3333, 0.4737], ["C", 0.6667, 0.6667, 0.4737], ["C", 0.8333, 0.0, 0.4737], ["C", 0.6667, 0.1667, 0.4737], ["C", 0.8333, 0.5, 0.4737], ["C", 0.0, 0.8333, 0.4737], ["C", 0.0, 0.3333, 0.4737], ["Si", 0.1667, 0.6667, 0.4326], ["Si", 0.3333, 0.0, 0.4326], ["Si", 0.1667, 0.1667, 0.4326], ["Si", 0.3333, 0.5, 0.4326], ["Si", 0.5, 0.8333, 0.4326], ["Si", 0.5, 0.3333, 0.4326], ["Si", 0.6667, 0.6667, 0.4326], ["Si", 0.8333, 0.0, 0.4326], ["Si", 0.6667, 0.1667, 0.4326], ["Si", 0.8333, 0.5, 0.4326], ["Si", 0.0, 0.8333, 0.4326], ["Si", 0.0, 0.3333, 0.4326], ["C", 1.0, 0.5, 0.419], ["C", 0.1667, 0.8333, 0.419], ["C", 0.0, 0.0, 0.419], ["C", 0.1667, 0.3333, 0.419], ["C", 0.3333, 0.6667, 0.419], ["C", 0.3333, 0.1667, 0.419], ["C", 0.5, 0.5, 0.419], ["C", 0.6667, 0.8333, 0.419], ["C", 0.5, 1.0, 0.419], ["C", 0.6667, 0.3333, 0.419], ["C", 0.8333, 0.6667, 0.419], ["C", 0.8333, 0.1667, 0.419], ["Si", 1.0, 0.5, 0.3777], ["Si", 0.1667, 0.8333, 0.3777], ["Si", 0.0, 0.0, 0.3777], ["Si", 0.1667, 0.3333, 0.3777], ["Si", 0.3333, 0.6667, 0.3777], ["Si", 0.3333, 0.1667, 0.3777], ["Si", 0.5, 0.5, 0.3777], ["Si", 0.6667, 0.8333, 0.3777], ["Si", 0.5, 1.0, 0.3777], ["Si", 0.6667, 0.3333, 0.3777], ["Si", 0.8333, 0.6667, 0.3777], ["Si", 0.8333, 0.1667, 0.3777], ["C", 0.1667, 0.6667, 0.364], ["C", 0.3333, 0.0, 0.364], ["C", 0.1667, 0.1667, 0.364], ["C", 0.3333, 0.5, 0.364], ["C", 0.5, 0.8333, 0.364], ["C", 0.5, 0.3333, 0.364], ["C", 0.6667, 0.6667, 0.364], ["C", 0.8333, 0.0, 0.364], ["C", 0.6667, 0.1667, 0.364], ["C", 0.8333, 0.5, 0.364], ["C", 0.0, 0.8333, 0.364], ["C", 0.0, 0.3333, 0.364], ["H", 0.1667, 0.6667, 0.3407], ["H", 0.3333, 0.0, 0.3407], ["H", 0.1667, 0.1667, 0.3407], ["H", 0.3333, 0.5, 0.3407], ["H", 0.5, 0.8333, 0.3407], ["H", 0.5, 0.3333, 0.3407], ["H", 0.6667, 0.6667, 0.3407], ["H", 0.8333, 0.0, 0.3407], ["H", 0.6667, 0.1667, 0.3407], ["H", 0.8333, 0.5, 0.3407], ["H", 0.0, 0.8333, 0.3407], ["H", 0.0, 0.3333, 0.3407], ["Si", 0.0038, 0.4979, 0.0036], ["Si", 0.1544, 0.8195, 0.0007], ["Si", 0.0, 0.0023, 0.9989], ["Si", 0.1683, 0.3315, 0.9995], ["Si", 0.3284, 0.6606, 0.9985], ["Si", 0.3307, 0.1666, 0.0014], ["Si", 0.496, 0.5012, 0.998], ["Si", 0.6646, 0.8454, 0.9974], ["Si", 0.486, 0.9923, 0.9989], ["Si", 0.6641, 0.3312, 0.9977], ["Si", 0.8294, 0.6683, 0.0081], ["Si", 0.8386, 0.1705, 0.9976], ["C", 0.1672, 0.6644, 0.0152], ["C", 0.3226, 0.9941, 0.0137], ["C", 0.1648, 0.1649, 0.0144], ["C", 0.3325, 0.4988, 0.0138], ["C", 0.4931, 0.8303, 0.0131], ["C", 0.5007, 0.3352, 0.0132], ["C", 0.6629, 0.6702, 0.0123], ["C", 0.8351, 0.0032, 0.0131], ["C", 0.6632, 0.1634, 0.0114], ["C", 0.832, 0.4997, 0.0129], ["C", 0.9966, 0.8342, 0.0144], ["C", 0.001, 0.3314, 0.0145], ["Si", 0.1679, 0.6663, 0.0556], ["Si", 0.3317, 0.9988, 0.0548], ["Si", 0.1661, 0.1667, 0.055], ["Si", 0.3333, 0.4997, 0.0545], ["Si", 0.4989, 0.833, 0.0541], ["Si", 0.5, 0.3336, 0.0544], ["Si", 0.6651, 0.6676, 0.0549], ["Si", 0.8336, 0.0013, 0.0541], ["Si", 0.6657, 0.1654, 0.0536], ["Si", 0.8331, 0.499, 0.0555], ["Si", 0.0002, 0.8349, 0.0558], ["Si", 0.0006, 0.3328, 0.0552], ["C", 0.1667, 0.5, 0.0685], ["C", 0.3333, 0.8333, 0.0685], ["C", 0.1667, 1.0, 0.0685], ["C", 0.3333, 0.3333, 0.0685], ["C", 0.5, 0.6667, 0.0685], ["C", 0.5, 0.1667, 0.0685], ["C", 0.6667, 0.5, 0.0685], ["C", 0.8333, 0.8333, 0.0685], ["C", 0.6667, 1.0, 0.0685], ["C", 0.8333, 0.3333, 0.0685], ["C", 0.0, 0.6667, 0.0685], ["C", 0.0, 0.1667, 0.0685], ["Si", 0.1667, 0.5, 0.1097], ["Si", 0.3333, 0.8333, 0.1097], ["Si", 0.1667, 1.0, 0.1097], ["Si", 0.3333, 0.3333, 0.1097], ["Si", 0.5, 0.6667, 0.1097], ["Si", 0.5, 0.1667, 0.1097], ["Si", 0.6667, 0.5, 0.1097], ["Si", 0.8333, 0.8333, 0.1097], ["Si", 0.6667, 1.0, 0.1097], ["Si", 0.8333, 0.3333, 0.1097], ["Si", 0.0, 0.6667, 0.1097], ["Si", 0.0, 0.1667, 0.1097], ["C", 0.1667, 0.6667, 0.1235], ["C", 0.3333, 0.0, 0.1235], ["C", 0.1667, 0.1667, 0.1235], ["C", 0.3333, 0.5, 0.1235], ["C", 0.5, 0.8333, 0.1235], ["C", 0.5, 0.3333, 0.1235], ["C", 0.6667, 0.6667, 0.1235], ["C", 0.8333, 0.0, 0.1235], ["C", 0.6667, 0.1667, 0.1235], ["C", 0.8333, 0.5, 0.1235], ["C", 0.0, 0.8333, 0.1235], ["C", 0.0, 0.3333, 0.1235], ["Si", 0.1667, 0.6667, 0.1646], ["Si", 0.3333, 0.0, 0.1646], ["Si", 0.1667, 0.1667, 0.1646], ["Si", 0.3333, 0.5, 0.1646], ["Si", 0.5, 0.8333, 0.1646], ["Si", 0.5, 0.3333, 0.1646], ["Si", 0.6667, 0.6667, 0.1646], ["Si", 0.8333, 0.0, 0.1646], ["Si", 0.6667, 0.1667, 0.1646], ["Si", 0.8333, 0.5, 0.1646], ["Si", 0.0, 0.8333, 0.1646], ["Si", 0.0, 0.3333, 0.1646], ["C", 1.0, 0.5, 0.1782], ["C", 0.1667, 0.8333, 0.1782], ["C", 0.0, 0.0, 0.1782], ["C", 0.1667, 0.3333, 0.1782], ["C", 0.3333, 0.6667, 0.1782], ["C", 0.3333, 0.1667, 0.1782], ["C", 0.5, 0.5, 0.1782], ["C", 0.6667, 0.8333, 0.1782], ["C", 0.5, 1.0, 0.1782], ["C", 0.6667, 0.3333, 0.1782], ["C", 0.8333, 0.6667, 0.1782], ["C", 0.8333, 0.1667, 0.1782], ["Si", 1.0, 0.5, 0.2195], ["Si", 0.1667, 0.8333, 0.2195], ["Si", 0.0, 0.0, 0.2195], ["Si", 0.1667, 0.3333, 0.2195], ["Si", 0.3333, 0.6667, 0.2195], ["Si", 0.3333, 0.1667, 0.2195], ["Si", 0.5, 0.5, 0.2195], ["Si", 0.6667, 0.8333, 0.2195], ["Si", 0.5, 1.0, 0.2195], ["Si", 0.6667, 0.3333, 0.2195], ["Si", 0.8333, 0.6667, 0.2195], ["Si", 0.8333, 0.1667, 0.2195], ["C", 0.1667, 0.6667, 0.2332], ["C", 0.3333, 0.0, 0.2332], ["C", 0.1667, 0.1667, 0.2332], ["C", 0.3333, 0.5, 0.2332], ["C", 0.5, 0.8333, 0.2332], ["C", 0.5, 0.3333, 0.2332], ["C", 0.6667, 0.6667, 0.2332], ["C", 0.8333, 0.0, 0.2332], ["C", 0.6667, 0.1667, 0.2332], ["C", 0.8333, 0.5, 0.2332], ["C", 0.0, 0.8333, 0.2332], ["C", 0.0, 0.3333, 0.2332], ["H", 0.1667, 0.6667, 0.2566], ["H", 0.3333, 0.0, 0.2566], ["H", 0.1667, 0.1667, 0.2566], ["H", 0.3333, 0.5, 0.2566], ["H", 0.5, 0.8333, 0.2566], ["H", 0.5, 0.3333, 0.2566], ["H", 0.6667, 0.6667, 0.2566], ["H", 0.8333, 0.0, 0.2566], ["H", 0.6667, 0.1667, 0.2566], ["H", 0.8333, 0.5, 0.2566], ["H", 0.0, 0.8333, 0.2566], ["H", 0.0, 0.3333, 0.2566], ["Zr", 0.765, 0.8106, 0.8109], ["O", 0.1701, 0.2699, 0.6906], ["N", 0.1389, 0.339, 0.9042], ["Pr", 0.8955, 0.5402, 0.8032], ["Zr", 0.0583, 0.8774, 0.6646], ["Pr", 0.9261, 0.1239, 0.6628], ["Zr", 0.3524, 0.7761, 0.8817], ["O", 0.1776, 0.8446, 0.6326], ["O", 0.9061, 0.5516, 0.8534], ["O", 0.6837, 0.9497, 0.82], ["O", 0.1691, 0.7679, 0.8966], ["N", 0.9644, 0.8759, 0.8252], ["O", 0.4314, 0.6753, 0.9049], ["O", 0.1108, 0.776, 0.9667], ["N", 0.9641, 0.9457, 0.6959], ["O", 0.8314, 0.1826, 0.8536], ["Pr", 0.4808, 0.149, 0.6605], ["Pr", 0.3964, 0.8883, 0.8103], ["Zr", 0.7846, 0.3075, 0.7355], ["O", 0.3014, 0.6363, 0.9635], ["N", 0.9875, 0.3807, 0.811], ["Pr", 0.9563, 0.7718, 0.8736], ["N", 0.663, 0.8708, 0.9618], ["Pr", 0.1723, 0.7121, 0.7395], ["O", 0.1287, 0.9184, 0.7455], ["Pr", 0.8561, 0.745, 0.7307], ["Zr", 0.3102, 0.3934, 0.6567], ["O", 0.6731, 0.3931, 0.7589], ["Pr", 0.8566, 0.4732, 0.6681], ["O", 0.0319, 0.5251, 0.6341], ["Zr", 0.557, 0.4125, 0.7201], ["O", 0.4415, 0.4301, 0.9057], ["O", 0.2704, 0.3847, 0.8283], ["O", 0.743, 0.5761, 0.6954], ["Pr", 0.0159, 0.4095, 0.8669], ["O", 0.05, 0.7109, 0.6883], ["Zr", 0.1077, 0.376, 0.7274], ["O", 0.0183, 0.999, 0.6326], ["O", 0.4204, 0.8423, 0.7647], ["Zr", 0.4955, 0.3293, 0.9401], ["O", 0.6941, 0.8481, 0.7131], ["O", 0.8443, 0.6601, 0.9186], ["Pr", 0.2563, 0.226, 0.877], ["N", 0.6772, 0.2769, 0.8159], ["Zr", 0.1615, 0.1018, 0.716], ["Pr", 0.4822, 0.5579, 0.8565], ["Pr", 0.4559, 0.0515, 0.7387], ["N", 0.2569, 0.4978, 0.761], ["O", 0.35, 0.0731, 0.7944], ["Pr", 0.6336, 0.2614, 0.8673], ["N", 0.6753, 0.3453, 0.9603], ["N", 0.494, 0.5071, 0.9608], ["O", 0.4827, 0.9702, 0.6335], ["O", 0.8495, 0.6833, 0.6367], ["Pr", 0.2226, 0.9596, 0.934], ["O", 0.0168, 0.0047, 0.9634], ["N", 0.8868, 0.2172, 0.7089], ["O", 0.3379, 0.1729, 0.9655], ["O", 0.6475, 0.5938, 0.8142], ["Zr", 0.7182, 0.9777, 0.8673], ["O", 0.127, 0.3161, 0.6316], ["Zr", 0.7931, 0.1861, 0.8065], ["N", 0.3255, 0.6728, 0.8431], ["Pr", 0.501, 0.3389, 0.7966], ["Pr", 0.9102, 0.5084, 0.9392], ["O", 0.7029, 0.8789, 0.6338], ["O", 0.8246, 0.345, 0.9027], ["Zr", 0.8359, 0.0439, 0.7366], ["Pr", 0.4602, 0.6817, 0.733], ["O", 0.8091, 0.0176, 0.9076], ["O", 0.3923, 0.8691, 0.7059], ["N", 0.9821, 0.4809, 0.7411], ["Pr", 0.1126, 0.0362, 0.7872], ["Pr", 0.279, 0.7304, 0.6634], ["O", 0.4775, 0.3296, 0.8496], ["O", 0.6033, 0.5872, 0.7461], ["O", 0.8416, 0.8886, 0.7704], ["N", 0.5327, 0.979, 0.8767], ["O", 0.2496, 0.0252, 0.684], ["Zr", 0.304, 0.4846, 0.9347], ["O", 0.4518, 0.9835, 0.9641], ["O", 0.6673, 0.3509, 0.6333], ["N", 0.3582, 0.2586, 0.6341], ["Zr", 0.2035, 0.5065, 0.8027], ["O", 0.4638, 0.4901, 0.6895], ["N", 0.867, 0.1948, 0.9609], ["Zr", 0.0117, 0.1648, 0.9349], ["O", 0.2319, 0.5586, 0.7014], ["O", 0.3719, 0.2303, 0.7366], ["Pr", 0.6538, 0.0843, 0.9348], ["N", 0.0588, 0.1619, 0.7483], ["O", 0.7114, 0.7791, 0.8648], ["Pr", 0.6716, 0.7349, 0.9274], ["O", 0.8196, 0.2, 0.6318], ["N", 0.391, 0.6129, 0.6357], ["O", 0.43, 0.1714, 0.908], ["O", 0.1553, 0.684, 0.7945], ["N", 0.7253, 0.1232, 0.7617], ["Pr", 0.655, 0.7024, 0.6653], ["N", 0.6253, 0.2716, 0.703], ["O", 0.0947, 0.029, 0.9028], ["N", 0.17, 0.3226, 0.9629]]}, "structure_after_r2scan": {"lattice_angstrom": [[9.228, 5.328, 0.0], [-9.228, 5.328, 0.0], [0.0, 0.0, 45.886]], "sites_fractional": [["Si", 0.0112, 0.5071, 0.5985], ["Si", 0.1743, 0.8372, 0.5966], ["Si", 0.0071, 0.9996, 0.5968], ["Si", 0.1532, 0.3248, 0.5959], ["Si", 0.3515, 0.6558, 0.5992], ["Si", 0.3368, 0.1877, 0.5984], ["Si", 0.4947, 0.4957, 0.5938], ["Si", 0.6776, 0.8465, 0.5994], ["Si", 0.4975, 0.9942, 0.5983], ["Si", 0.671, 0.3377, 0.5981], ["Si", 0.8401, 0.6689, 0.5998], ["Si", 0.831, 0.1769, 0.5976], ["C", 0.1809, 0.6704, 0.585], ["C", 0.337, 0.0097, 0.585], ["C", 0.1661, 0.1671, 0.5826], ["C", 0.3273, 0.4886, 0.5819], ["C", 0.5059, 0.8319, 0.5845], ["C", 0.5077, 0.3385, 0.5823], ["C", 0.6687, 0.6692, 0.5869], ["C", 0.8412, 0.0085, 0.5845], ["C", 0.6617, 0.1657, 0.5839], ["C", 0.8397, 0.504, 0.5851], ["C", 0.0025, 0.8313, 0.5835], ["C", 0.9976, 0.3378, 0.5825], ["Si", 0.1701, 0.6671, 0.5432], ["Si", 0.3342, 0.0028, 0.5432], ["Si", 0.1664, 0.1663, 0.5421], ["Si", 0.3314, 0.4977, 0.5414], ["Si", 0.5008, 0.8331, 0.5431], ["Si", 0.5014, 0.3337, 0.5417], ["Si", 0.6669, 0.6667, 0.5431], ["Si", 0.8346, 0.0021, 0.5431], ["Si", 0.6654, 0.1663, 0.5429], ["Si", 0.8349, 0.5008, 0.5433], ["Si", 0.0002, 0.8323, 0.5426], ["Si", 0.9991, 0.334, 0.5422], ["C", 0.1667, 0.5, 0.5288], ["C", 0.3333, 0.8333, 0.5288], ["C", 0.1667, 1.0, 0.5288], ["C", 0.3333, 0.3333, 0.5288], ["C", 0.5, 0.6667, 0.5288], ["C", 0.5, 0.1667, 0.5288], ["C", 0.6667, 0.5, 0.5288], ["C", 0.8333, 0.8333, 0.5288], ["C", 0.6667, 1.0, 0.5288], ["C", 0.8333, 0.3333, 0.5288], ["C", 0.0, 0.6667, 0.5288], ["C", 0.0, 0.1667, 0.5288], ["Si", 0.1667, 0.5, 0.4875], ["Si", 0.3333, 0.8333, 0.4875], ["Si", 0.1667, 1.0, 0.4875], ["Si", 0.3333, 0.3333, 0.4875], ["Si", 0.5, 0.6667, 0.4875], ["Si", 0.5, 0.1667, 0.4875], ["Si", 0.6667, 0.5, 0.4875], ["Si", 0.8333, 0.8333, 0.4875], ["Si", 0.6667, 1.0, 0.4875], ["Si", 0.8333, 0.3333, 0.4875], ["Si", 0.0, 0.6667, 0.4875], ["Si", 0.0, 0.1667, 0.4875], ["C", 0.1667, 0.6667, 0.4737], ["C", 0.3333, 0.0, 0.4737], ["C", 0.1667, 0.1667, 0.4737], ["C", 0.3333, 0.5, 0.4737], ["C", 0.5, 0.8333, 0.4737], ["C", 0.5, 0.3333, 0.4737], ["C", 0.6667, 0.6667, 0.4737], ["C", 0.8333, 0.0, 0.4737], ["C", 0.6667, 0.1667, 0.4737], ["C", 0.8333, 0.5, 0.4737], ["C", 0.0, 0.8333, 0.4737], ["C", 0.0, 0.3333, 0.4737], ["Si", 0.1667, 0.6667, 0.4326], ["Si", 0.3333, 0.0, 0.4326], ["Si", 0.1667, 0.1667, 0.4326], ["Si", 0.3333, 0.5, 0.4326], ["Si", 0.5, 0.8333, 0.4326], ["Si", 0.5, 0.3333, 0.4326], ["Si", 0.6667, 0.6667, 0.4326], ["Si", 0.8333, 0.0, 0.4326], ["Si", 0.6667, 0.1667, 0.4326], ["Si", 0.8333, 0.5, 0.4326], ["Si", 0.0, 0.8333, 0.4326], ["Si", 0.0, 0.3333, 0.4326], ["C", 1.0, 0.5, 0.419], ["C", 0.1667, 0.8333, 0.419], ["C", 0.0, 0.0, 0.419], ["C", 0.1667, 0.3333, 0.419], ["C", 0.3333, 0.6667, 0.419], ["C", 0.3333, 0.1667, 0.419], ["C", 0.5, 0.5, 0.419], ["C", 0.6667, 0.8333, 0.419], ["C", 0.5, 1.0, 0.419], ["C", 0.6667, 0.3333, 0.419], ["C", 0.8333, 0.6667, 0.419], ["C", 0.8333, 0.1667, 0.419], ["Si", 1.0, 0.5, 0.3777], ["Si", 0.1667, 0.8333, 0.3777], ["Si", 0.0, 0.0, 0.3777], ["Si", 0.1667, 0.3333, 0.3777], ["Si", 0.3333, 0.6667, 0.3777], ["Si", 0.3333, 0.1667, 0.3777], ["Si", 0.5, 0.5, 0.3777], ["Si", 0.6667, 0.8333, 0.3777], ["Si", 0.5, 1.0, 0.3777], ["Si", 0.6667, 0.3333, 0.3777], ["Si", 0.8333, 0.6667, 0.3777], ["Si", 0.8333, 0.1667, 0.3777], ["C", 0.1667, 0.6667, 0.364], ["C", 0.3333, 0.0, 0.364], ["C", 0.1667, 0.1667, 0.364], ["C", 0.3333, 0.5, 0.364], ["C", 0.5, 0.8333, 0.364], ["C", 0.5, 0.3333, 0.364], ["C", 0.6667, 0.6667, 0.364], ["C", 0.8333, 0.0, 0.364], ["C", 0.6667, 0.1667, 0.364], ["C", 0.8333, 0.5, 0.364], ["C", 0.0, 0.8333, 0.364], ["C", 0.0, 0.3333, 0.364], ["H", 0.1667, 0.6667, 0.3407], ["H", 0.3333, 0.0, 0.3407], ["H", 0.1667, 0.1667, 0.3407], ["H", 0.3333, 0.5, 0.3407], ["H", 0.5, 0.8333, 0.3407], ["H", 0.5, 0.3333, 0.3407], ["H", 0.6667, 0.6667, 0.3407], ["H", 0.8333, 0.0, 0.3407], ["H", 0.6667, 0.1667, 0.3407], ["H", 0.8333, 0.5, 0.3407], ["H", 0.0, 0.8333, 0.3407], ["H", 0.0, 0.3333, 0.3407], ["Si", 0.002, 0.498, 0.0086], ["Si", 0.1539, 0.8208, 1.0], ["Si", 0.9986, 0.0016, 0.9986], ["Si", 0.1683, 0.33, 0.9994], ["Si", 0.3275, 0.6588, 0.9978], ["Si", 0.328, 0.1635, 0.0007], ["Si", 0.4945, 0.4996, 0.997], ["Si", 0.6628, 0.8431, 0.9962], ["Si", 0.4838, 0.9901, 0.9983], ["Si", 0.6592, 0.3266, 0.9971], ["Si", 0.8293, 0.6686, 0.0067], ["Si", 0.8331, 0.169, 0.997], ["C", 0.1666, 0.6648, 0.0149], ["C", 0.3218, 0.9932, 0.0135], ["C", 0.1637, 0.1637, 0.0143], ["C", 0.3317, 0.4981, 0.0135], ["C", 0.4919, 0.8287, 0.0126], ["C", 0.498, 0.3331, 0.0127], ["C", 0.662, 0.6681, 0.0116], ["C", 0.8331, 0.0026, 0.0125], ["C", 0.6605, 0.1616, 0.0115], ["C", 0.8305, 0.4976, 0.0121], ["C", 0.9957, 0.8336, 0.0142], ["C", 0.9992, 0.3306, 0.014], ["Si", 0.1687, 0.6672, 0.0559], ["Si", 0.3313, 0.9987, 0.0545], ["Si", 0.1662, 0.1663, 0.0547], ["Si", 0.3337, 0.4995, 0.0542], ["Si", 0.4988, 0.8325, 0.0537], ["Si", 0.4988, 0.3325, 0.054], ["Si", 0.6654, 0.6677, 0.0545], ["Si", 0.8328, 0.0009, 0.0536], ["Si", 0.6644, 0.1643, 0.0534], ["Si", 0.8322, 0.4989, 0.0561], ["Si", 0.9998, 0.8351, 0.0556], ["Si", 0.0006, 0.332, 0.0555], ["C", 0.1667, 0.5, 0.0685], ["C", 0.3333, 0.8333, 0.0685], ["C", 0.1667, 1.0, 0.0685], ["C", 0.3333, 0.3333, 0.0685], ["C", 0.5, 0.6667, 0.0685], ["C", 0.5, 0.1667, 0.0685], ["C", 0.6667, 0.5, 0.0685], ["C", 0.8333, 0.8333, 0.0685], ["C", 0.6667, 1.0, 0.0685], ["C", 0.8333, 0.3333, 0.0685], ["C", 0.0, 0.6667, 0.0685], ["C", 0.0, 0.1667, 0.0685], ["Si", 0.1667, 0.5, 0.1097], ["Si", 0.3333, 0.8333, 0.1097], ["Si", 0.1667, 1.0, 0.1097], ["Si", 0.3333, 0.3333, 0.1097], ["Si", 0.5, 0.6667, 0.1097], ["Si", 0.5, 0.1667, 0.1097], ["Si", 0.6667, 0.5, 0.1097], ["Si", 0.8333, 0.8333, 0.1097], ["Si", 0.6667, 1.0, 0.1097], ["Si", 0.8333, 0.3333, 0.1097], ["Si", 0.0, 0.6667, 0.1097], ["Si", 0.0, 0.1667, 0.1097], ["C", 0.1667, 0.6667, 0.1235], ["C", 0.3333, 0.0, 0.1235], ["C", 0.1667, 0.1667, 0.1235], ["C", 0.3333, 0.5, 0.1235], ["C", 0.5, 0.8333, 0.1235], ["C", 0.5, 0.3333, 0.1235], ["C", 0.6667, 0.6667, 0.1235], ["C", 0.8333, 0.0, 0.1235], ["C", 0.6667, 0.1667, 0.1235], ["C", 0.8333, 0.5, 0.1235], ["C", 0.0, 0.8333, 0.1235], ["C", 0.0, 0.3333, 0.1235], ["Si", 0.1667, 0.6667, 0.1646], ["Si", 0.3333, 0.0, 0.1646], ["Si", 0.1667, 0.1667, 0.1646], ["Si", 0.3333, 0.5, 0.1646], ["Si", 0.5, 0.8333, 0.1646], ["Si", 0.5, 0.3333, 0.1646], ["Si", 0.6667, 0.6667, 0.1646], ["Si", 0.8333, 0.0, 0.1646], ["Si", 0.6667, 0.1667, 0.1646], ["Si", 0.8333, 0.5, 0.1646], ["Si", 0.0, 0.8333, 0.1646], ["Si", 0.0, 0.3333, 0.1646], ["C", 1.0, 0.5, 0.1782], ["C", 0.1667, 0.8333, 0.1782], ["C", 0.0, 0.0, 0.1782], ["C", 0.1667, 0.3333, 0.1782], ["C", 0.3333, 0.6667, 0.1782], ["C", 0.3333, 0.1667, 0.1782], ["C", 0.5, 0.5, 0.1782], ["C", 0.6667, 0.8333, 0.1782], ["C", 0.5, 1.0, 0.1782], ["C", 0.6667, 0.3333, 0.1782], ["C", 0.8333, 0.6667, 0.1782], ["C", 0.8333, 0.1667, 0.1782], ["Si", 1.0, 0.5, 0.2195], ["Si", 0.1667, 0.8333, 0.2195], ["Si", 0.0, 0.0, 0.2195], ["Si", 0.1667, 0.3333, 0.2195], ["Si", 0.3333, 0.6667, 0.2195], ["Si", 0.3333, 0.1667, 0.2195], ["Si", 0.5, 0.5, 0.2195], ["Si", 0.6667, 0.8333, 0.2195], ["Si", 0.5, 1.0, 0.2195], ["Si", 0.6667, 0.3333, 0.2195], ["Si", 0.8333, 0.6667, 0.2195], ["Si", 0.8333, 0.1667, 0.2195], ["C", 0.1667, 0.6667, 0.2332], ["C", 0.3333, 0.0, 0.2332], ["C", 0.1667, 0.1667, 0.2332], ["C", 0.3333, 0.5, 0.2332], ["C", 0.5, 0.8333, 0.2332], ["C", 0.5, 0.3333, 0.2332], ["C", 0.6667, 0.6667, 0.2332], ["C", 0.8333, 0.0, 0.2332], ["C", 0.6667, 0.1667, 0.2332], ["C", 0.8333, 0.5, 0.2332], ["C", 0.0, 0.8333, 0.2332], ["C", 0.0, 0.3333, 0.2332], ["H", 0.1667, 0.6667, 0.2566], ["H", 0.3333, 0.0, 0.2566], ["H", 0.1667, 0.1667, 0.2566], ["H", 0.3333, 0.5, 0.2566], ["H", 0.5, 0.8333, 0.2566], ["H", 0.5, 0.3333, 0.2566], ["H", 0.6667, 0.6667, 0.2566], ["H", 0.8333, 0.0, 0.2566], ["H", 0.6667, 0.1667, 0.2566], ["H", 0.8333, 0.5, 0.2566], ["H", 0.0, 0.8333, 0.2566], ["H", 0.0, 0.3333, 0.2566], ["Zr", 0.7514, 0.7785, 0.8103], ["O", 0.1529, 0.2358, 0.6891], ["N", 0.1204, 0.3323, 0.9059], ["Pr", 0.8764, 0.5336, 0.8054], ["Zr", 0.0461, 0.854, 0.6632], ["Pr", 0.9139, 0.0974, 0.6611], ["Zr", 0.3555, 0.7758, 0.8788], ["O", 0.1797, 0.8401, 0.6321], ["O", 0.8854, 0.5208, 0.8553], ["O", 0.6834, 0.9283, 0.8194], ["O", 0.1751, 0.7709, 0.8942], ["N", 0.9457, 0.8139, 0.8223], ["O", 0.4245, 0.6633, 0.9022], ["O", 0.1115, 0.7764, 0.9662], ["N", 0.9504, 0.9183, 0.6945], ["O", 0.8789, 0.1511, 0.8495], ["Pr", 0.4712, 0.147, 0.6591], ["Pr", 0.4416, 0.9063, 0.8074], ["Zr", 0.768, 0.2729, 0.7348], ["O", 0.2941, 0.63, 0.963], ["N", 0.9689, 0.3736, 0.8082], ["Pr", 0.9505, 0.7548, 0.8735], ["N", 0.6616, 0.8654, 0.9605], ["Pr", 0.1523, 0.6748, 0.7372], ["O", 0.1151, 0.8824, 0.7424], ["Pr", 0.8438, 0.7152, 0.7287], ["Zr", 0.2958, 0.3898, 0.6579], ["O", 0.6915, 0.3823, 0.7615], ["Pr", 0.8614, 0.4467, 0.6699], ["O", 0.0329, 0.5235, 0.6338], ["Zr", 0.5469, 0.3888, 0.7196], ["O", 0.4243, 0.4126, 0.9046], ["O", 0.2192, 0.3834, 0.8385], ["O", 0.7299, 0.542, 0.6942], ["Pr", 0.0084, 0.3867, 0.8636], ["O", 0.0433, 0.6894, 0.6863], ["Zr", 0.0891, 0.3434, 0.7236], ["O", 0.0229, 0.9922, 0.6323], ["O", 0.4115, 0.8091, 0.7635], ["Zr", 0.4885, 0.3209, 0.9394], ["O", 0.6795, 0.8054, 0.7116], ["O", 0.8225, 0.6283, 0.9171], ["Pr", 0.2287, 0.2192, 0.8754], ["N", 0.6404, 0.2076, 0.8176], ["Zr", 0.1482, 0.0747, 0.7152], ["Pr", 0.4665, 0.5427, 0.8547], ["Pr", 0.4274, 0.0135, 0.735], ["N", 0.2205, 0.4787, 0.7589], ["O", 0.3419, 0.0462, 0.7892], ["Pr", 0.6068, 0.2421, 0.8674], ["N", 0.668, 0.3388, 0.96], ["N", 0.4906, 0.5035, 0.9595], ["O", 0.4801, 0.9693, 0.6337], ["O", 0.8495, 0.6804, 0.6363], ["Pr", 0.2182, 0.9529, 0.9317], ["O", 0.0151, 0.0039, 0.963], ["N", 0.868, 0.1745, 0.7076], ["O", 0.3316, 0.1659, 0.9647], ["O", 0.6249, 0.564, 0.8141], ["Zr", 0.727, 0.9662, 0.867], ["O", 0.1203, 0.3055, 0.6312], ["Zr", 0.7946, 0.1649, 0.8053], ["N", 0.334, 0.6857, 0.8391], ["Pr", 0.4977, 0.2999, 0.7947], ["Pr", 0.8915, 0.4727, 0.9355], ["O", 0.7045, 0.8717, 0.6346], ["O", 0.7976, 0.3034, 0.9013], ["Zr", 0.8219, 0.0094, 0.7357], ["Pr", 0.4427, 0.6487, 0.7314], ["O", 0.8065, 0.0024, 0.9082], ["O", 0.3716, 0.8197, 0.7059], ["N", 0.9618, 0.4495, 0.7263], ["Pr", 0.0964, 0.9822, 0.7847], ["Pr", 0.2714, 0.7183, 0.6618], ["O", 0.4424, 0.3039, 0.8465], ["O", 0.5833, 0.5493, 0.7469], ["O", 0.8233, 0.8473, 0.7693], ["N", 0.5443, 0.9782, 0.8764], ["O", 0.2465, 0.0006, 0.6845], ["Zr", 0.296, 0.4782, 0.9341], ["O", 0.4485, 0.9798, 0.9636], ["O", 0.6662, 0.3465, 0.6337], ["N", 0.358, 0.2636, 0.6334], ["Zr", 0.1833, 0.5125, 0.8006], ["O", 0.4575, 0.464, 0.6892], ["N", 0.86, 0.2033, 0.9604], ["Zr", 0.9981, 0.1618, 0.9367], ["O", 0.2267, 0.5148, 0.6951], ["O", 0.3616, 0.2075, 0.7357], ["Pr", 0.6417, 0.0667, 0.9325], ["N", 0.044, 0.1265, 0.748], ["O", 0.7068, 0.7621, 0.8656], ["Pr", 0.6624, 0.7205, 0.9253], ["O", 0.821, 0.1998, 0.6323], ["N", 0.3897, 0.6072, 0.635], ["O", 0.4333, 0.1584, 0.909], ["O", 0.1184, 0.6603, 0.7898], ["N", 0.7167, 0.0924, 0.762], ["Pr", 0.6503, 0.6808, 0.6646], ["N", 0.6055, 0.2324, 0.7046], ["O", 0.0873, 0.0, 0.8974], ["N", 0.1664, 0.3177, 0.9629]]}, "definitions": "The barrier for holes is the channel's valence edge less the insulator's, and that for electrons is the insulator's conduction edge less the channel's. By our own rule, the glass's valence edge passes over one filled level for every 20 anions, which in oxides usually puts it 0.2 to 0.7 eV under the highest, and with nitrogen can put it further. Its conduction edge passes over up to as many empty levels that are spread over fewer than ten atoms.", "run_times": ["r²SCAN and HSE06 on the channel's crystal in our DFT code (8 atoms): 8 s on 16 vCPUs (Intel Xeon).", "melt, quench and vibrations of the glass with PET-MAD, 6 runs (99 atoms): 1,447 to 1,537 s each on 4 vCPUs (AMD EPYC).", "r²SCAN relaxation of the glass in our DFT code, 6 runs (99 atoms): 322 to 1,583 s each on 16 vCPUs (Intel Xeon).", "levels of the glass in our DFT code, once with HSE06 and twice with dielectric-dependent PBE0, 6 runs (99 atoms): 261 to 982 s each on 16 vCPUs (AMD EPYC, Intel Xeon).", "melt and quench of the insulator on the channel with PET-MAD, 10 runs (270 atoms): 1,087 to 1,876 s each on 16 vCPUs (AMD EPYC).", "r²SCAN relaxation of the stack in our DFT code, 10 runs (366 atoms): 332 to 1,128 s each on 16 vCPUs (AMD EPYC, Intel Xeon)."]}